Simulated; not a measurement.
{"formula": "La2Se2S", "space_group": "Cmc2_1", "property": "surface energy and band edges", "of": {"face": "(0 0 1)", "terminations": ["Se, with La at 1.30 Å beneath it as cut", "S, with Se at 0.78 Å beneath it as cut"]}, "method": {"name": "r²SCAN+rVV10 on a slab", "program": "dft"}, "notes": ["The cut breaks 7.9 La–Se (3.08 to 3.25 Å) and 2.6 La–S (2.87 Å) bonds per nm², besides 2.6 La–Se (4.13 Å) contacts, for the two new faces together.", "The slab's two sides differ, so its energy and stress are their means, and any pair of numbers is in the order of the terminations.", "The slab is bare and stoichiometric. A learned potential (PET-OMat) chose its cut.", "The remaining notes are on the crystal's structure and ground state.", "The gap in r²SCAN+rVV10 is typically 20 to 30% too narrow, by our tests."], "caution": "Some of these results are doubtful; see the notes after them.", "structure": {"cell": {"a": 4.279, "b": 17.675, "c": 7.38}, "sites": [["La", "4a", 0, 0.0532, 0], ["La", "4a", 0, 0.3154, 0.029], ["Se", "4a", 0, 0.3082, 0.4695], ["Se", "4a", 0, 0.4671, 0.2047], ["S", "4a", 0, 0.1095, 0.3643]], "relaxed_in": "r²SCAN+rVV10", "starting_structure": "a calculated one from the Alexandria database", "slab": {"atoms": 30, "thickness_A": 22.1, "surface_cell": {"a": 4.28, "b": 9.09, "gamma": 103.6}}}, "values": {"mean_surface_energy_J_per_m2": null, "ionisation_energy_eV": null, "electron_affinity_eV": null}, "ground_state": {"method": "r²SCAN+rVV10", "program": "dft", "energy_above_hull_meV_per_atom": 80, "magnetic_order": "none"}, "notes_on_the_results": {"notes": ["As cut, the slab has an electric field inside, from a polar cut or from charge that passes between its sides, and it wasn't relaxed. Another termination of this face needn't have one. Such a field tilts a slab's levels, and makes its energy depend on its thickness. So its figures are unreliable, and none is given as a value."], "on_the_method": {"known_error": "None applies, since it gives no value."}}, "run_times": {"this_property": ["The learned potential PET-OMat, first guess at the structure, which DFT may not use (10 atoms): 8 s on 4 vCPUs (AMD EPYC).", "The learned potential PET-OMat, screening and relaxations of candidate slabs, 4 runs (at most 128 atoms): from 30 s (1 face) to 5.4 min (13 faces) on 16 vCPUs, summing to 9.6 min.", "r²SCAN+rVV10 single point, 7 runs (cell with vacuum): from 16 s (30 atoms, 15 k-points) to 87 s (80 atoms, 6 k-points) on 16 vCPUs (Intel Xeon), summing to 7.0 min.", "r²SCAN+rVV10 single point, 8 runs: from 15 s (10 atoms, 45 k-points) to 80 s (50 atoms, 2 k-points, cell with vacuum) on 4 vCPUs (Intel Xeon), summing to 4.3 min.", "r²SCAN+rVV10 relaxation in a fixed cell, 5 runs (cell with vacuum): from 19 s (20 atoms, 12 k-points, 5 steps) to 1.8 min (60 atoms, 4 k-points, 7 steps) on 16 vCPUs (Intel Xeon), summing to 6.0 min.", "r²SCAN+rVV10 single point with band energies, 2 runs (cell with vacuum): 2.6 min (30 atoms, 15 k-points, bands at 26 k-points) and 9.9 min (80 atoms, 6 k-points, bands at 14 k-points) on 16 vCPUs (Intel Xeon).", "r²SCAN+rVV10 single point with band energies, 2 runs (10 atoms, bands at 1 k-point): 10 s (36 k-points) and 17 s (80 k-points) on 4 vCPUs (Intel Xeon).", "HSE06 single point (10 atoms, 80 k-points): 30 s on 16 vCPUs (AMD EPYC).", "HSE06 single point, 2 runs (cell with vacuum): 63 s (20 atoms, 6 k-points) and 88 s (50 atoms, 2 k-points) on 16 vCPUs (Intel Xeon).", "Together these used 11 vCPU-hours.", "These runs were for 5 cuts of its faces together."]}}